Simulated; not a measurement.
{"material": "KTa₀.₂₅Nb₀.₇₅O₃/LaScO₃ on YScO₃(001)", "family": "junctions of perovskite oxides", "design": {"substrate": "YScO3", "face": "001", "first": "KTa0.25Nb0.75O3", "second": "LaScO3"}, "junction": "KTa₀.₂₅Nb₀.₇₅O₃/LaScO₃ on YScO₃(001)", "structure": "perovskite", "substrate": "YScO₃", "face": "(001)", "method": {"program": "dft", "version": "0.2.0 for most permittivities and relaxations of superlattices", "settings": "PAW at 520 eV. Each layer is relaxed in r²SCAN as a strained bulk crystal. Its band edges are those of a dielectric-dependent hybrid, which is PBE0 with its share of exact exchange set once to the inverse of the layer's electronic permittivity in r²SCAN. r²SCAN adds the shifts from a finer k-mesh and from spin–orbit coupling. The potentials at the atoms of an r²SCAN superlattice line up the two layers, whose middles are held while the interfaces relax, and the barriers are the mean of its two interfaces'."}, "check_against_measurements": {"summary": "The barrier for holes was compared with five measured junctions (Schafranek et al., 2011; Treske et al., 2015; Baniecki et al., 2017; Kim et al., 2019; Hoffmann et al., 2026), which are too few for a verdict. Two of the five are photoemission values that their authors think 0.3 and 0.4 eV too small, and two more junctions were left out since laboratories disagree. Its mean error was 0.58 eV in a value, more than the measured values' mean size of 0.34 eV, and 0.43 eV in a change between two junctions, which beats predicting no change (0.73 eV) only through one of the five. Two barriers calculated as 1.1 eV were measured as 0.16 and 0.30 eV, and one calculated as −0.54 eV as 0.15 eV. HSE06, which hadn't been chosen beforehand, did better on the same five, with 0.37 eV in a value and 0.16 eV in a change. The barrier for electrons did worse than predicting no change, with a mean error of 1.2 eV on six junctions, whose values were derived from valence offsets and gaps, or from tunnelling fits that their authors call underestimates (Kim et al., 2017 and 2019; Cho et al., 2021). Alloys and the gaps are unchecked.", "properties": {"barrier for holes": {"bar": "missed, with too few cases, an error in a change of 0.43 eV, against a bar of 0.35 and 0.73 for predicting no change, and an error in a value of 0.58 eV, against a bar of 0.17", "least_change_taken_as_resolved": "0.75 eV"}}, "failed": {"barrier for electrons": "an error in a change of 0.83 eV, against a bar of 0.13 and 0.27 for predicting no change"}}, "warnings": "An alloy is one small ordered cell, the interfaces are undoped, and the atoms don't vibrate. Whether a layer could be grown, or would relax its strain, separate or take another structure, is untested. Each bulk layer keeps a centre of inversion, so a ferroelectric is calculated unpolarised. The superlattice's free planes can polarise. In five junctions with a titanate, barring their moves in the plane changed the r²SCAN line-up by up to 0.05 eV. Relaxed in the DFT code's r²SCAN, eleven alloys' lattice constants lay from 0.1% below to 0.8% above the interpolated ones, so an alloy's strains can be out by that much. Two B cations in equal amounts are in rock-salt order, whose gap may be far from a random alloy's. The layers share an AO plane at one interface and a BO₂ plane at the other, and the barriers are the mean of the two. Those planes leave no charge even where the cations' valences differ, so any electron gas is left out.", "definitions": "The barrier for electrons is the second layer's conduction edge less the first's, and that for holes is the first's valence edge less the second's. Of the four methods, the last is the result, and the only one that the check against measurements speaks of. The substrate only sets the lattice in the plane. Strain is positive under tension, against a lattice that in an alloy is interpolated linearly between calculated ones.", "barriers_from_the_first_layer_into_the_second_eV": {"r²SCAN": {"electrons": 2.712, "holes": -0.252}, "HSE06": {"electrons": 3.142, "holes": -0.245}, "dielectric-dependent hybrid": {"electrons": 3.166, "holes": -0.059}, "that hybrid with spin–orbit coupling": {"electrons": 3.193, "holes": -0.061}}, "calculated_alignment": "between straddling and staggered, as one barrier is under 0.1 eV", "layers": [{"material": "KTa₀.₂₅Nb₀.₇₅O₃", "is_an_ordered_model_of_an_alloy": true, "strains_along_the_cell_vectors_in_the_plane_percent": [-1.33, -1.33], "principal_strains_in_the_plane_percent": [-1.33, -1.33], "strain_along_the_growth_percent": 0.52, "mean_bonds_A": {"Ta–O": 1.982, "Nb–O": 1.983}, "mean_B_O_B_angles_degrees": {"in the plane": 180.0, "across the plane": 180.0}, "electronic_permittivity_r2scan": 5.46, "share_of_exact_exchange": 0.183, "orbitals_of_the_edges_r2scan": {"valence": {"O 2p": 1.0}, "conduction": {"Ta 5d": 0.013, "Nb 4d": 0.987}}, "gap_eV": {"r²SCAN": 2.039, "HSE06": 2.928, "dielectric-dependent hybrid": 3.106, "that hybrid with spin–orbit coupling": 3.081}, "structure_before_relaxing_A": {"symbols": ["O", "O", "O", "O", "O", "O", "O", "O", "O", "O", "O", "O", "Ta", "Nb", "Nb", "Nb", "K", "K", "K", "K"], "cell": [[5.574, 0.0, 0.0], [0.0, 5.574, 0.0], [0.0, 0.0, 8.053324]], "positions": [[1.25415, 1.53285, -0.20133], [4.04115, 1.25415, 0.20133], [1.53285, 4.31985, -0.20133], [4.31985, 4.04115, 0.20133], [0.278704, 0.0, 2.013331], [2.508296, 2.787, 2.013331], [1.25415, 1.53285, 4.227993], [4.04115, 1.25415, 3.825332], [1.53285, 4.31985, 4.227993], [4.31985, 4.04115, 3.825332], [-0.278704, 0.0, 6.039993], [3.065704, 2.787, 6.039993], [0.0, 0.0, 0.0], [2.787, 2.787, 0.0], [0.0, 0.0, 4.026662], [2.787, 2.787, 4.026662], [2.787, 0.0, 2.013331], [0.0, 2.787, 2.013331], [2.787, 0.0, 6.039993], [0.0, 2.787, 6.039993]]}, "structure_after_relaxing_A": {"symbols": ["O", "O", "O", "O", "O", "O", "O", "O", "O", "O", "O", "O", "Ta", "Nb", "Nb", "Nb", "K", "K", "K", "K"], "cell": [[5.574, 0.0, 0.0], [0.0, 5.574, 0.0], [2.8e-05, -2.5e-05, 8.030706]], "positions": [[1.393234, 1.393435, 8.030724], [4.180535, 1.393201, -2.2e-05], [1.393492, 4.180774, 8.030728], [4.180793, 4.180541, -1.8e-05], [4.5e-05, -6e-05, 2.004535], [2.787101, 2.786936, 2.008864], [1.392879, 1.393172, 4.015341], [4.180849, 1.392847, 4.01536], [1.393178, 4.181128, 4.015346], [4.181149, 4.180804, 4.015364], [5.573983, 3.5e-05, 6.02617], [2.786927, 2.787039, 6.021842], [0.0, 0.0, -0.0], [2.787, 2.787, -0.0], [1.4e-05, -1.2e-05, 4.015353], [2.787014, 2.786988, 4.015353], [2.787054, 0.0, 2.010486], [1.9e-05, 2.786972, 2.010519], [2.786973, -2.5e-05, 6.02022], [8e-06, 2.787003, 6.020187]]}}, {"material": "LaScO₃", "is_an_ordered_model_of_an_alloy": false, "strains_along_the_cell_vectors_in_the_plane_percent": [-2.77, -2.77], "principal_strains_in_the_plane_percent": [-2.77, -2.77], "strain_along_the_growth_percent": 2.4, "mean_bonds_A": {"Sc–O": 2.081}, "mean_B_O_B_angles_degrees": {"in the plane": 147.8, "across the plane": 151.6}, "electronic_permittivity_r2scan": 4.66, "share_of_exact_exchange": 0.215, "orbitals_of_the_edges_r2scan": {"valence": {"O 2p": 0.958, "Sc 3p": 0.005, "La 5p": 0.011, "La 5d": 0.019, "La 4f": 0.006}, "conduction": {"O 2p": 0.029, "Sc 3d": 0.633, "La 5d": 0.119, "La 4f": 0.218}}, "gap_eV": {"r²SCAN": 4.498, "HSE06": 5.825, "dielectric-dependent hybrid": 6.212, "that hybrid with spin–orbit coupling": 6.212}, "structure_before_relaxing_A": {"symbols": ["O", "O", "O", "O", "O", "O", "O", "O", "O", "O", "O", "O", "Sc", "Sc", "Sc", "Sc", "La", "La", "La", "La"], "cell": [[5.574, 0.0, 0.0], [0.0, 5.574, 0.0], [0.0, 0.0, 8.244972]], "positions": [[1.25415, 1.53285, -0.206142], [4.04115, 1.25415, 0.206142], [1.53285, 4.31985, -0.206142], [4.31985, 4.04115, 0.206142], [0.278676, 0.0, 2.061243], [2.508324, 2.787, 2.061243], [1.25415, 1.53285, 4.328627], [4.04115, 1.25415, 3.916344], [1.53285, 4.31985, 4.328627], [4.31985, 4.04115, 3.916344], [-0.278676, 0.0, 6.183729], [3.065676, 2.787, 6.183729], [0.0, 0.0, 0.0], [2.787, 2.787, 0.0], [0.0, 0.0, 4.122486], [2.787, 2.787, 4.122486], [2.787, 0.0, 2.061243], [0.0, 2.787, 2.061243], [2.787, 0.0, 6.183729], [0.0, 2.787, 6.183729]]}, "structure_after_relaxing_A": {"symbols": ["O", "O", "O", "O", "O", "O", "O", "O", "O", "O", "O", "O", "Sc", "Sc", "Sc", "Sc", "La", "La", "La", "La"], "cell": [[5.574, 0.0, 0.0], [0.0, 5.574, 0.0], [0.0, 0.0, 8.301454]], "positions": [[1.127591, 1.661874, 7.876256], [3.914591, 1.125126, 0.425198], [1.659409, 4.448874, 7.876256], [4.446409, 3.912126, 0.425198], [0.508991, 0.132419, 2.075364], [2.278009, 2.919419, 2.075364], [1.127591, 1.661874, 4.575925], [3.914591, 1.125126, 3.725529], [1.659409, 4.448874, 4.575925], [4.446409, 3.912126, 3.725529], [5.065009, -0.132419, 6.226091], [3.295991, 2.654581, 6.226091], [0.0, 0.0, -0.0], [2.787, 2.787, -0.0], [0.0, 0.0, 4.150727], [2.787, 2.787, 4.150727], [2.849817, -0.208482, 2.075364], [-0.062817, 2.578518, 2.075364], [2.724183, 0.208482, 6.226091], [0.062817, 2.995482, 6.226091]]}}], "superlattice": {"thicknesses_A": {"KTa₀.₂₅Nb₀.₇₅O₃": 22.1, "LaScO₃": 27.0}, "atoms_held": [1, 3, 6, 8, 11, 14, 17, 20, 23, 26, 29, 31, 34, 36, 39, 42, 45, 48, 51, 53, 56, 59, 63, 66, 70, 73, 76, 79, 82, 85, 89, 92, 95, 98, 102, 105, 108, 111, 115, 118], "structure_before_relaxing_A": {"symbols": ["O", "O", "O", "O", "O", "O", "O", "O", "O", "O", "O", "O", "O", "O", "O", "O", "O", "O", "O", "O", "O", "O", "O", "O", "O", "O", "O", "O", "O", "O", "O", "O", "O", "Ta", "Ta", "Ta", "Nb", "Nb", "Nb", "Nb", "Nb", "Nb", "Nb", "Nb", "K", "K", "K", "K", "K", "K", "K", "K", "K", "K", "K", "O", "O", "O", "O", "O", "O", "O", "O", "O", "O", "O", "O", "O", "O", "O", "O", "O", "O", "O", "O", "O", "O", "O", "O", "O", "O", "O", "O", "O", "O", "O", "O", "O", "O", "O", "O", "O", "O", "O", "Sc", "Sc", "Sc", "Sc", "Sc", "Sc", "Sc", "Sc", "Sc", "Sc", "Sc", "Sc", "Sc", "La", "La", "La", "La", "La", "La", "La", "La", "La", "La", "La", "La", "La"], "cell": [[5.574, 0.0, 0.0], [0.0, 5.574, 0.0], [7.7e-05, -6.9e-05, 49.064167]], "positions": [[1.393206, 1.39346, 1.8e-05], [1.393234, 1.393435, 8.030724], [1.393262, 1.39341, 16.06143], [4.180563, 1.393176, 8.030684], [4.180591, 1.393151, 16.06139], [1.393464, 4.180799, 2.2e-05], [1.393492, 4.180774, 8.030728], [1.39352, 4.180749, 16.061434], [4.180821, 4.180516, 8.030688], [4.180849, 4.180491, 16.061394], [4.5e-05, 5.57394, 2.004535], [7.3e-05, 5.573915, 10.035241], [0.000101, 5.57389, 18.065947], [2.787101, 2.786936, 2.008864], [2.787129, 2.786911, 10.03957], [2.787157, 2.786886, 18.070276], [1.392879, 1.393172, 4.015341], [1.392907, 1.393147, 12.046047], [1.392935, 1.393122, 20.076753], [4.180849, 1.392847, 4.01536], [4.180877, 1.392822, 12.046066], [4.180905, 1.392797, 20.076772], [1.393178, 4.181128, 4.015346], [1.393206, 4.181103, 12.046052], [1.393234, 4.181078, 20.076758], [4.181149, 4.180804, 4.015364], [4.181177, 4.180779, 12.04607], [4.181205, 4.180754, 20.076776], [5.573983, 3.5e-05, 6.02617], [5.574011, 1e-05, 14.056876], [2.786927, 2.787039, 6.021842], [2.786955, 2.787014, 14.052548], [2.786983, 2.786989, 22.083254], [0.0, -0.0, 0.0], [2.8e-05, 5.573975, 8.030706], [5.6e-05, 5.57395, 16.061412], [2.787028, 2.786975, 8.030706], [2.787056, 2.78695, 16.061412], [1.4e-05, 5.573988, 4.015353], [4.2e-05, 5.573963, 12.046059], [7e-05, 5.573938, 20.076765], [2.787014, 2.786988, 4.015353], [2.787042, 2.786963, 12.046059], [2.78707, 2.786938, 20.076765], [2.787054, -0.0, 2.010486], [2.787082, 5.573975, 10.041192], [2.78711, 5.57395, 18.071898], [1.9e-05, 2.786972, 2.010519], [4.7e-05, 2.786947, 10.041225], [7.5e-05, 2.786922, 18.071931], [2.786973, 5.573975, 6.02022], [2.787001, 5.57395, 14.050926], [5.574008, 2.787003, 6.020187], [3.6e-05, 2.786978, 14.050893], [6.4e-05, 2.786953, 22.081599], [1.127668, 1.661805, 23.734607], [1.127668, 1.661805, 32.036061], [1.127668, 1.661805, 40.337515], [3.914668, 1.125057, 24.585003], [3.914668, 1.125057, 32.886457], [3.914668, 1.125057, 41.187911], [3.914591, 1.125126, 0.425198], [1.659486, 4.448805, 23.734607], [1.659486, 4.448805, 32.036061], [1.659486, 4.448805, 40.337515], [4.446486, 3.912057, 24.585003], [4.446486, 3.912057, 32.886457], [4.446486, 3.912057, 41.187911], [4.446409, 3.912126, 0.425198], [0.509068, 0.13235, 26.235169], [0.509068, 0.13235, 34.536623], [0.509068, 0.13235, 42.838077], [2.278086, 2.91935, 26.235169], [2.278086, 2.91935, 34.536623], [2.278086, 2.91935, 42.838077], [1.127668, 1.661805, 28.73573], [1.127668, 1.661805, 37.037184], [1.127668, 1.661805, 45.338638], [3.914668, 1.125057, 27.885334], [3.914668, 1.125057, 36.186788], [3.914668, 1.125057, 44.488242], [1.659486, 4.448805, 28.73573], [1.659486, 4.448805, 37.037184], [1.659486, 4.448805, 45.338638], [4.446486, 3.912057, 27.885334], [4.446486, 3.912057, 36.186788], [4.446486, 3.912057, 44.488242], [5.065086, 5.441512, 22.084442], [5.065086, 5.441512, 30.385896], [5.065086, 5.441512, 38.68735], [5.065086, 5.441512, 46.988804], [3.296068, 2.654512, 30.385896], [3.296068, 2.654512, 38.68735], [3.296068, 2.654512, 46.988804], [7.7e-05, 5.573931, 24.159805], [7.7e-05, 5.573931, 32.461259], [7.7e-05, 5.573931, 40.762713], [2.787077, 2.786931, 24.159805], [2.787077, 2.786931, 32.461259], [2.787077, 2.786931, 40.762713], [2.787, 2.787, -0.0], [7.7e-05, 5.573931, 28.310532], [7.7e-05, 5.573931, 36.611986], [7.7e-05, 5.573931, 44.91344], [2.787077, 2.786931, 28.310532], [2.787077, 2.786931, 36.611986], [2.787077, 2.786931, 44.91344], [2.849894, 5.365449, 26.235169], [2.849894, 5.365449, 34.536623], [2.849894, 5.365449, 42.838077], [5.51126, 2.578449, 26.235169], [5.51126, 2.578449, 34.536623], [5.51126, 2.578449, 42.838077], [2.72426, 0.208413, 22.084442], [2.72426, 0.208413, 30.385896], [2.72426, 0.208413, 38.68735], [2.72426, 0.208413, 46.988804], [0.062894, 2.995413, 30.385896], [0.062894, 2.995413, 38.68735], [0.062894, 2.995413, 46.988804]]}, "structure_after_relaxing_A": {"symbols": ["O", "O", "O", "O", "O", "O", "O", "O", "O", "O", "O", "O", "O", "O", "O", "O", "O", "O", "O", "O", "O", "O", "O", "O", "O", "O", "O", "O", "O", "O", "O", "O", "O", "Ta", "Ta", "Ta", "Nb", "Nb", "Nb", "Nb", "Nb", "Nb", "Nb", "Nb", "K", "K", "K", "K", "K", "K", "K", "K", "K", "K", "K", "O", "O", "O", "O", "O", "O", "O", "O", "O", "O", "O", "O", "O", "O", "O", "O", "O", "O", "O", "O", "O", "O", "O", "O", "O", "O", "O", "O", "O", "O", "O", "O", "O", "O", "O", "O", "O", "O", "O", "Sc", "Sc", "Sc", "Sc", "Sc", "Sc", "Sc", "Sc", "Sc", "Sc", "Sc", "Sc", "Sc", "La", "La", "La", "La", "La", "La", "La", "La", "La", "La", "La", "La", "La"], "cell": [[5.574, 0.0, 0.0], [0.0, 5.574, 0.0], [7.7e-05, -6.9e-05, 49.064167]], "positions": [[1.211241, 1.496542, -0.454315], [1.393234, 1.393435, 8.030724], [1.390963, 1.3955, 16.038169], [4.180563, 1.393176, 8.030684], [4.18049, 1.401936, 16.081621], [1.494582, 4.372132, -0.464071], [1.393492, 4.180774, 8.030728], [1.387617, 4.18252, 16.039682], [4.180821, 4.180516, 8.030688], [4.173508, 4.187194, 16.079816], [0.131755, 5.588576, 1.941221], [7.3e-05, 5.573915, 10.035241], [0.057015, 5.577015, 18.062053], [2.68491, 2.796479, 2.073252], [2.787129, 2.786911, 10.03957], [2.70669, 2.790444, 18.068542], [1.364422, 1.393217, 4.055186], [1.392907, 1.393147, 12.046047], [1.357081, 1.419067, 20.226162], [4.168508, 1.37779, 3.979763], [4.180877, 1.392822, 12.046066], [4.067816, 1.28662, 19.982272], [1.357853, 4.177055, 4.053048], [1.393206, 4.181103, 12.046052], [1.505804, 4.299533, 20.253538], [4.164964, 4.202903, 3.980368], [4.181177, 4.180779, 12.04607], [4.274728, 4.089684, 19.969466], [5.556597, 0.000574, 6.025007], [5.574011, 1e-05, 14.056876], [2.794783, 2.788731, 6.044781], [2.786955, 2.787014, 14.052548], [2.994999, 2.71286, 22.000478], [-0.039884, 0.016927, 0.025751], [2.8e-05, 5.573975, 8.030706], [-0.002091, 5.575985, 16.058505], [2.787028, 2.786975, 8.030706], [2.775735, 2.789453, 16.055073], [0.078576, 5.569988, 4.068841], [4.2e-05, 5.573963, 12.046059], [-0.04135, 5.665953, 20.088466], [2.855443, 2.782553, 3.967847], [2.787042, 2.786963, 12.046059], [2.804538, 2.897304, 20.083356], [2.821824, -0.014342, 2.018733], [2.787082, 5.573975, 10.041192], [2.773342, 5.594077, 18.035618], [-0.00085, 2.775976, 2.018897], [4.7e-05, 2.786947, 10.041225], [-0.004256, 2.79762, 18.042486], [2.806431, 5.573354, 6.029215], [2.787001, 5.57395, 14.050926], [5.58598, 2.786184, 6.031554], [3.6e-05, 2.786978, 14.050893], [0.032765, 2.885818, 22.177835], [1.267716, 1.542321, 23.914305], [1.127668, 1.661805, 32.036061], [1.12487, 1.663097, 40.338867], [3.959138, 1.105186, 24.435217], [3.914668, 1.125057, 32.886457], [3.911213, 1.12426, 41.182948], [4.038803, 1.19182, -0.02184], [1.781309, 4.499297, 23.858168], [1.659486, 4.448805, 32.036061], [1.658945, 4.450929, 40.337399], [4.448037, 3.926116, 24.650495], [4.446486, 3.912057, 32.886457], [4.446013, 3.911434, 41.183819], [4.407018, 4.028425, -0.023308], [0.49646, 0.101812, 26.26083], [0.509068, 0.13235, 34.536623], [0.492737, 0.129187, 42.819629], [2.313387, 2.911695, 26.256026], [2.278086, 2.91935, 34.536623], [2.284946, 2.918636, 42.815727], [1.141566, 1.657692, 28.736853], [1.127668, 1.661805, 37.037184], [1.079834, 1.696303, 45.260818], [3.926185, 1.120135, 27.878745], [3.914668, 1.125057, 36.186788], [3.878481, 1.087143, 44.519945], [1.673004, 4.445046, 28.743054], [1.659486, 4.448805, 37.037184], [1.695502, 4.488604, 45.260102], [4.472954, 3.894203, 27.90683], [4.446486, 3.912057, 36.186788], [4.475939, 3.875176, 44.529103], [5.269298, 5.555832, 22.014838], [5.068847, 5.441784, 30.392047], [5.065086, 5.441512, 38.68735], [5.17077, 5.496676, 46.956401], [3.303661, 2.649948, 30.39369], [3.296068, 2.654512, 38.68735], [3.191102, 2.685271, 46.927094], [0.062598, 5.528775, 24.202517], [7.7e-05, 5.573931, 32.461259], [-0.005961, 5.574069, 40.749378], [2.785823, 2.786671, 24.212377], [2.787077, 2.786931, 32.461259], [2.788885, 2.787257, 40.749996], [2.790956, 2.817864, -0.02109], [0.007537, 5.566982, 28.318774], [7.7e-05, 5.573931, 36.611986], [0.014212, 5.567786, 44.877277], [2.807789, 2.788339, 28.321397], [2.787077, 2.786931, 36.611986], [2.762099, 2.782902, 44.882301], [2.866771, 5.381493, 26.207975], [2.849894, 5.365449, 34.536623], [2.839043, 5.362574, 42.826137], [5.545244, 2.570893, 26.24051], [5.51126, 2.578449, 34.536623], [5.51398, 2.575481, 42.82873], [2.75006, 0.218587, 22.27204], [2.728031, 0.208186, 30.38639], [2.72426, 0.208413, 38.68735], [2.760346, 0.179722, 46.944485], [0.070562, 2.994798, 30.38016], [0.062894, 2.995413, 38.68735], [-0.009499, 2.946534, 46.949988]]}}, "run_times": ["r²SCAN relaxation of a strained layer in the DFT code, 4 runs (20 atoms): 37 to 63 s each on 16 vCPUs (AMD EPYC, Intel Xeon).", "r²SCAN bands and permittivity of a strained layer in the DFT code, 2 runs (20 atoms): 81 to 124 s each on 16 vCPUs (AMD EPYC).", "r²SCAN, HSE06, dielectric-dependent hybrid and spin–orbit levels of a strained layer in the DFT code, 2 runs (20 atoms): 170 to 228 s each on 16 vCPUs (AMD EPYC, Intel Xeon).", "r²SCAN relaxation of the superlattice (120 atoms): 279 s on 16 vCPUs (Intel Xeon)."]}